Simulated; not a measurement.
{"formula": "Li3PO4", "space_group": "Pmn2_1", "property": "point defect", "of": {"defect": "Zn on Li's site", "site": ["Li", "4b", 0.2473, 0.3272, 0.5009]}, "method": {"name": "HSE06 supercell at one k-point, with the atoms held where r²SCAN left them after a search in PBEsol, and corrected for its size", "program": "VASP 6.6.1, with our DFT code for the band gap and the permittivities, and pydefect 0.10.1 for the correction"}, "notes": ["Charges from +1 to −1 were calculated, in a supercell of 128 atoms whose images lie 11.4 Å apart. There, at one mean-value k-point, away from Γ, VASP relaxed twelve defect structures with PBEsol, and then, with r²SCAN, the best at each charge that the defect held. A relaxation stops, often at its first step in the second functional, once it is predicted to gain under 4 meV more in the first or 8 meV in the second, and that gain is counted. One that runs out of steps may have up to 50 meV left. The size correction (after Kumagai and Oba) uses a static permittivity of 5.0 to 5.7 by axis. Of two sites it is on the one that is lowest at a charge of +1, by 0.03 eV in PBEsol. Its other charges were started only there, and on another site its levels may differ.", "Only the nearest neighbours are listed, so longer bonds may be left out.", "The remaining notes are on the crystal's structure and ground state.", "The gap in r²SCAN is typically 20 to 30% too narrow, by our tests."], "caution": "Some of these results are doubtful; see the notes after them.", "structure": {"cell": {"a": 6.086, "b": 5.213, "c": 4.83}, "sites": [["Li", "2a", 0, 0.1581, 0], ["Li", "4b", 0.2473, 0.3272, 0.5009], ["P", "2a", 0, 0.8254, 0.509], ["O", "2a", 0, 0.1065, 0.4072], ["O", "2a", 0, 0.8198, 0.8285], ["O", "4b", 0.2082, 0.6865, 0.4026]], "relaxed_in": "r²SCAN", "starting_structure": "a measured one from the Crystallography Open Database"}, "values": {"host_band_gap_eV": 8.01, "stable_charges": [1, -1], "transition_levels": [{"charges": "+1/-1", "above_valence_band_eV": 6.16, "below_conduction_band_eV": 1.85}]}, "ground_state": {"method": "r²SCAN", "program": "our DFT code", "energy_above_hull_meV_per_atom": 0, "magnetic_order": "none"}, "notes_on_the_results": {"notes": ["VASP then ran HSE06 on three of the defect's structures and on the perfect cell, with the atoms held. Those are the states that were stable in r²SCAN or might become so, and the hybrid hasn't tested any other charge. The valence-band top is the perfect cell's highest level, moved by r²SCAN's step from its k-point to the true top, and the gap of 8.0 eV is HSE06's by our DFT code.", "As the Fermi level rises through the gap, the defect's charge goes from +1 to −1. (+1/−1) lies 6.16 eV above the valence-band top and 1.85 eV below the conduction-band bottom. It takes more than one electron at once (negative U), and there the charge 0 lies 0.11 eV higher.", "Counting from the valence-band top, the study from r²SCAN's energies, in the same gap, has (+1/−1) at 6.12 eV.", "At a charge of +1, it has 4 O at 1.96 Å, where Li had 4 O at 1.91 to 1.96 Å. At a charge of −1, it has 4 O at 2.32 to 2.53 Å and 2 Li at 2.80 to 2.83 Å, where Li had 4 O at 1.91 to 1.96 Å and 1 Li at 2.98 Å, and 2 O atoms have moved 0.6 to 0.7 Å away from the defect's site.", "HSE06 often makes so wide a gap too narrow, by a few tenths of an eV or, in the widest, by over 2 eV, so levels may lie further from one edge or both than is given, and one just inside the true gap may be missed."], "on_the_method": {"known_error": "Twenty donors' levels were 0.13 eV from measured ones on average, but the eight deeper than 0.1 eV were 0.3 off and the worst 1.2."}}, "run_times": {"this_property": ["Our DFT code, r²SCAN single point (16 atoms, 72 k-points): 5 s on 4 vCPUs (AMD EPYC 9R45).", "Our DFT code, HSE06 single point with band energies (16 atoms, 36 k-points, bands at 4 k-points): 35 s on 16 vCPUs (AMD EPYC).", "Our DFT code, r²SCAN single point with band energies (16 atoms, 108 k-points, bands at 4 k-points): 9 s on 4 vCPUs (AMD EPYC).", "Our DFT code, r²SCAN DFPT Γ-point phonons, permittivity and Born charges with their ground state (16 atoms, 72 k-points, further k-points of its own for the field's response): 23 s on 16 vCPUs (AMD EPYC).", "pydefect, finite-size charge corrections, 13 runs: 2 to 3 s each on 4 vCPUs, summing to 29 s.", "Its runs, timed or not, include those on the perfect crystal, and the semilocal search for the defect's structures."]}}